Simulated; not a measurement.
{"formula": "PtGeS3", "space_group": "C2/m", "property": "quasiparticle band gap", "method": {"name": "G₀W₀ from r²SCAN, without phonons or spin–orbit coupling, but for the values that name the coupling", "program": "dft", "known_error": "In our tests on nine compounds of Fe, Co, Ni, Ru or Pt without moments, whose gaps are under 3 eV, G₀W₀ from r²SCAN missed the measured gap by 0.25 eV on average, and was usually too wide."}, "notes": ["For the gap with spin–orbit coupling, each band edge is moved as the coupling moves it in r²SCAN.", "The DFT code gives the quasiparticle levels, and our own scripts extrapolate them in plane waves and k-points and interpolate them onto a denser mesh of k-points.", "Coordinates of k are in the reciprocal axes of the conventional cell."], "values": {"band_gap_eV": 2.18, "gap_type": "direct", "valence_top_at": "zone-boundary point k = (0, 0, 0.5)", "conduction_bottom_at": "zone-boundary point k = (0, 0, 0.5)", "least_direct_gap_eV": 2.18, "numerical_error_eV": 0.08, "quasiparticle_weight_at_valence_top": 0.76, "quasiparticle_weight_at_conduction_bottom": 0.8, "gap_between_the_same_states_in_r²SCAN_eV": 1.36, "gap_between_the_same_states_with_bare_exchange_eV": 7.9, "band_gap_with_spin_orbit_eV": 2.12, "least_direct_gap_with_spin_orbit_eV": 2.12}, "structure": {"cell": {"a": 14.324, "b": 3.479, "c": 9.167, "beta": 109.06}, "sites": [["Pt", "4i", 0.1182, 0, 0.4786], ["Ge", "4i", 0.4184, 0, 0.1928], ["S", "4i", 0.1265, 0, 0.9674], ["S", "4i", 0.3242, 0, 0.3469], ["S", "4i", 0.4164, 0, 0.6994]], "relaxed_in": "r²SCAN+rVV10", "starting_structure": "a calculated one from the Alexandria database"}, "ground_state": {"method": "r²SCAN+rVV10", "program": "dft", "energy_above_hull_meV_per_atom": 52, "band_gap_eV": 1.34, "band_gap_with_spin_orbit_eV": 1.28, "magnetic_order": "none"}, "notes_on_the_results": {"notes": ["G₀W₀ starts from r²SCAN without rVV10, whose gap on this structure is 1.36 eV.", "On 80 k-points, with the screening and the empty bands cut off at 100 eV, G₀W₀'s gap is an unconverged 2.03 eV. Extrapolating the mesh, from 36 and 80 points, changes that by 0.00 eV. Extrapolating the basis, by runs with harder PAW files and cutoffs of up to 260 eV on a coarser mesh, and by a remainder that is fitted to higher cutoffs in small cells, changes it by +0.15 eV. The numerical error is about ±0.08 eV, mostly from the basis."]}, "run_times": {"this_property": ["G₀W₀@r²SCAN quasiparticle energies with their ground state, 2 runs (10 atoms): 22 s (36 k-points, 540 bands, 100 eV screening cutoff) and 41 s (3 k-points, 2,105 bands, 260 eV screening cutoff) on 16 vCPUs (Intel Xeon).", "G₀W₀@r²SCAN quasiparticle energies with their ground state (10 atoms, 80 k-points, 540 bands, 100 eV screening cutoff): 28 s on 60 vCPUs (Intel Xeon).", "G₀W₀@r²SCAN quasiparticle energies with their ground state, 3 runs (10 atoms, 3 k-points): from 11 s (540 bands, 100 eV screening cutoff) to 40 s (1,089 bands, 165 eV screening cutoff) on 4 vCPUs (Intel Xeon), summing to 73 s.", "r²SCAN+rVV10 single point with band energies (10 atoms, 60 k-points, bands at 33 k-points): 17 s on 4 vCPUs (Intel Xeon).", "r²SCAN single point, 2 runs (10 atoms): 10 s (60 k-points) and 19 s (180 k-points) on 4 vCPUs (AMD EPYC).", "r²SCAN single point with band energies, 2 runs (10 atoms, 60 k-points): 9 s (bands at 5 k-points) and 17 s (bands at 87 k-points) on 4 vCPUs (AMD EPYC).", "r²SCAN+SOC single point with band energies (10 atoms, 60 k-points, with a search for the band edges over many further k-points): 25 s on 16 vCPUs (Intel Xeon).", "Together these used 61 vCPU-minutes."]}}